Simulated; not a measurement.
{"formula": "BaLaI4", "space_group": "C2/c", "property": "relaxed structure and formation energy", "method": {"name": "r²SCAN+rVV10", "program": "our DFT code", "known_error": "On compounds with a large volume per atom in our tests, it missed measured formation enthalpies by 0.06 eV per atom and volumes by 1.7% on average. Its competing phases and elements may have used any of our builds. Put on one zero, their energies agreed within 0.13 meV per atom in nine of ten, but about one magnetic run in fifty ended in another state."}, "notes": ["A learned potential took the relaxation's first steps, and DFT finished it. No distortion of lower symmetry was looked for, except any that an order of spins or orbitals brings, so the crystal may be unstable against one.", "The values with spin–orbit coupling rest on a further run, with no atom moved. All the others leave it out. In our tests on six compounds, our DFT code and VASP differed by 0.01 eV per atom on average in the coupling's effect on the formation energy.", "The hull is built from a list of measured and predicted phases of these elements, in the same method. Most of those were relaxed by a learned potential and then loosely by DFT, which in a few left the potential's cell as it was.", "A label such as I1 counts that element's sites, in the structure's order.", "The formation energy is relative to bcc Ba, double hcp La and solid I₂.", "Our list of phases has no other structure of this formula, so none was compared."], "caution": "Some of these results are doubtful; see the notes after them.", "structure": {"cell": {"a": 10.37, "b": 15.08, "c": 7.447, "beta": 122.63}, "sites": [["Ba", "4e", 0, 0.1349, 0.25], ["La", "4e", 0, 0.4989, 0.25], ["I", "8f", 0.1168, 0.3241, 0.5892], ["I", "8f", 0.2019, 0.064, 0.7791]], "relaxed_in": "r²SCAN+rVV10", "before_relaxation": {"source": "a measured one from the Crystallography Open Database", "space_group": "C2/c", "cell": {"a": 10.35, "b": 15.04, "c": 7.414, "beta": 122.15}, "sites": [["Ba", "4e", 0, 0.135, 0.25], ["La", "4e", 0, 0.4998, 0.25], ["I", "8f", 0.1159, 0.3257, 0.5867], ["I", "8f", 0.2037, 0.0647, 0.7815]]}}, "values": {"formation_energy_eV_per_atom": -1.876, "energy_above_hull_meV_per_atom": 0, "cohesive_energy_eV_per_atom": 3.92, "band_gap_eV": 0.0, "states_at_fermi_level_per_eV_per_atom": 0.016, "unenhanced_sommerfeld_coefficient_mJ_per_K2_per_mol_of_atoms": 0.04, "density_g_per_cm3": 5.31, "volume_Å3_per_atom": 40.86, "magnetic_order": "none", "formation_energy_with_spin_orbit_eV_per_atom": -1.859, "band_gap_with_spin_orbit_eV": 0.0, "states_at_fermi_level_with_spin_orbit_per_eV_per_atom": 0.015, "dimensions_of_bonding": 3, "is_polar": false, "nearest_neighbours_Å": {"La–I": 3.34, "Ba–I": 3.49}, "neighbours": {"Ba": "8 I at 3.49 to 3.60 Å", "La": "8 I at 3.34 to 3.40 Å and 2 La at 3.72 Å [LaI₈ square antiprism]", "I1": "2 La at 3.39 and 3.40 Å and 2 Ba at 3.53 and 3.56 Å", "I2": "2 La at 3.34 and 3.35 Å and 2 Ba at 3.49 and 3.60 Å"}, "lowest_mixture_of_other_formulas": [{"formula": "LaI2", "space_group": "P6_3/mmc", "share_of_atoms": 0.5, "formation_energy_eV_per_atom": -1.654, "structure_is_by_analogy": true}, {"formula": "BaI2", "space_group": "Pnma", "share_of_atoms": 0.5, "formation_energy_eV_per_atom": -2.096, "structure_is_from": "the Materials Project"}], "energy_above_that_mixture_meV_per_atom": -1}, "measured": ["Measured at an unlisted temperature: a = 10.350 Å, b = 15.040 Å, c = 7.414 Å and β = 122.15° (Gerlitzki and Meyer, Zeitschrift für anorganische und allgemeine Chemie 628, 915, 2002; COD 1534525). The relaxed volume is 0.4% larger. In the measured cell, the relaxed fractional coordinates put every atom within 0.03 Å of its measured place.", "Measured: volume 40.71 Å³/atom (diffraction)."], "notes_on_the_results": {"notes": ["The states at the Fermi level are averaged over about 0.1 eV. The mesh of k-points doesn't resolve so few, so they and the Sommerfeld coefficient are only rough.", "Through its 8 I, Ba shares faces with 2 La, edges with 4 Ba and 3 La, and corners with 4 La. Through its 8 I, La shares faces with 2 Ba and 2 La, edges with 3 Ba, and corners with 4 Ba.", "The LaI₂ in the mixture lies 9 meV per atom below a measured form, which is in space group I4/mmm (COD 1529708).", "The relaxed crystal is itself among the listed phases, one from the Materials Project, and the Materials Project or the COD lists a sample in its space group.", "No lower state came from starting with parallel spins.", "It has no gap, as the valence and conduction bands overlap, by at least 0.06 eV.", "With spin–orbit coupling it has no gap, as the valence and conduction bands overlap by at least 0.06 eV. Without it there is none, as they overlap by at least 0.06 eV. The two overlaps come from different k-points, so a change in them needn't all be the coupling's.", "Its bands, in r²SCAN+rVV10, touch or overlap only slightly, and that functional can close a real gap."]}, "run_times": {"relaxation_and_ground_state": ["Our DFT code, r²SCAN+rVV10 single point, 2 runs (12 atoms): 15 s (40 k-points, light settings) and 32 s (3×3×3 k-mesh, spin-polarised) on 4 vCPUs (AMD EPYC).", "Our DFT code, r²SCAN+rVV10 single point, 3 runs (12 atoms): from 12 s (40 k-points, spin-polarised, light settings) to 15 s (96 k-points) on 16 vCPUs (AMD EPYC), summing to 41 s.", "Our DFT code, r²SCAN+rVV10 relaxation, 2 runs (12 atoms): 27 s (40 k-points, 5 steps) and 27 s (192 k-points, 3 steps) on 16 vCPUs (AMD EPYC).", "Our DFT code, r²SCAN+rVV10 single point with band energies, 2 runs (12 atoms, 90 k-points): 16 s (bands at 10 k-points) and 38 s (bands at 164 k-points) on 16 vCPUs (AMD EPYC).", "Our DFT code, r²SCAN+rVV10 single point with density of states (12 atoms, 40 k-points, 320-point k-mesh for the density of states): 19 s on 16 vCPUs (AMD EPYC).", "Our DFT code, r²SCAN+rVV10+SOC single point with density of states (12 atoms, 40 k-points, 320-point k-mesh for the density of states): 91 s on 16 vCPUs (AMD EPYC).", "Our DFT code, r²SCAN+rVV10+SOC single point with band energies (12 atoms, 40 k-points, bands at 12 k-points): 34 s on 16 vCPUs (AMD EPYC).", "Together these used 81 vCPU-minutes."]}}